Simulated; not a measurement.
{"formula": "PtGe2Te2S2", "space_group": "C2/m", "property": "lattice thermal conductivity", "of": {"temperature_K": 600}, "method": {"name": "the phonons' Boltzmann equation with three-phonon, four-phonon and isotope scattering, and wave-like tunnelling between branches, on forces from r²SCAN+rVV10", "program": "The DFT code, phono3py 4.13 and FourPhonon 1.3, with our own scripts for the force constants", "known_error": "In our test of r²SCAN+rVV10 near 300 K on 14 crystals of layers or chains, and none of molecules, it was typically a factor of 1.4 from the measured value, and mostly too high."}, "notes": ["The crystal is taken as perfectly ordered, and any mixing of its elements on one kind of site, as in a solid solution, would usually lower the conductivity, and greatly if their masses differ widely.", "The conductivity is a mean over directions, for the perfect lattice as it is at 0 K, whether or not that survives to this temperature.", "The force constants were fitted to the forces in 206 randomly displaced supercells, without the long-range forces of Born charges, for which the crystal's gap in r²SCAN+rVV10 is too narrow.", "Across weak bonds the value is the least sure: in three layered crystals, other random supercells moved it by 11 to 24%, and the ratio of the best direction to the worst by up to 37%.", "The strongest bonds set the cubic forces' share, which says little of a loosely held atom.", "The carriers' medians are weighted by the heat that each mode carries, and that of the free path needn't be the product of the other two. These medians follow whichever modes still carry the heat, so more scattering can raise them.", "The carriers' speed along a direction is only its part that way, and the figures that name no direction are of the mean.", "Branches are counted from the lowest at each wavevector.", "The phonons' mesh has 1,862 wavevectors, and a listed mode's share of the heat is that of all its equivalent wavevectors together. The modes nearest Γ also stand for the longer waves that the mesh misses, so their shares, and those of the lowest frequencies, depend on the mesh.", "Tunnelling between branches is in the conductivity, and is left out of the shares of the heat and of the medians.", "The grains' walls are taken to scatter every phonon. The values by axis within one grain include tunnelling.", "Wavevectors q are in the reciprocal axes of the conventional cell.", "The values leave out spin–orbit coupling.", "The remaining notes are on the crystal's structure and ground state.", "Without spin–orbit coupling, a narrow gap in r²SCAN+rVV10 of a compound of Sb, Te, Hg or Tl can be too wide as well as too narrow."], "values": {"conductivity_W_per_m_K": 5.1, "conductivity_by_axis_W_per_m_K": {"a": 6.2, "b": 8.2, "c": 2.0}, "principal_conductivities_W_per_m_K": [0.95, 6.2, 8.2], "isotopically_pure_conductivity_W_per_m_K": 5.2, "conductivity_in_100_nm_grains_W_per_m_K": 3.3, "conductivity_by_axis_within_one_100_nm_grain_W_per_m_K": {"a": 3.8, "b": 5.6, "c": 1.2}, "frequency_below_which_heat_is_carried_in_100_nm_grains_cm-1": {"50%": 55, "90%": 128}, "percent_of_heat_by_the_lowest_three_branches_in_100_nm_grains": 69, "lattice_thermal_diffusivity_mm2_per_s": 3.0, "isochoric_heat_capacity_MJ_per_m3_K": 1.72, "heat_carriers": {"median_free_path_nm": 38, "median_speed_km_per_s": 2.0, "median_lifetime_ps": 18, "percent_of_heat_capacity_that_carries_half_the_heat": 1.8}, "heat_carriers_along_the_best_direction": {"median_speed_km_per_s": 1.6, "median_lifetime_ps": 15, "percent_of_heat_capacity_that_carries_half_the_heat": 1.9}, "heat_carriers_along_the_worst_direction": {"median_speed_km_per_s": 1.1, "median_lifetime_ps": 45, "percent_of_heat_capacity_that_carries_half_the_heat": 0.16}, "frequency_below_which_heat_is_carried_cm-1": {"50%": 43, "90%": 115}, "percent_of_heat_by_frequency_cm-1": {"0 to 20": 18, "20 to 40": 26, "40 to 60": 24, "60 to 80": 11, "80 to 100": 6, "100 to 120": 6, "120 to 140": 4, "over 140": 4}, "percent_of_heat_by_branch": {"1": 24, "2": 28, "3": 27, "4": 5, "5": 2, "6": 3, "7 to 21": 12}, "modes_that_carry_the_most_heat": [{"branch": 3, "at": "q = (0, 1/19, 0)", "equivalent_wavevectors": 2, "frequency_cm-1": 20, "speed_km_per_s": 4.1, "lifetime_ps": 140, "percent_of_heat": 2.3}, {"branch": 3, "at": "q = (1/7, 1/19, 0)", "equivalent_wavevectors": 4, "frequency_cm-1": 26, "speed_km_per_s": 4.1, "lifetime_ps": 74, "percent_of_heat": 2.1}, {"branch": 3, "at": "q = (1/7, 0, −1/7)", "equivalent_wavevectors": 2, "frequency_cm-1": 19, "speed_km_per_s": 4.1, "lifetime_ps": 92, "percent_of_heat": 1.8}, {"branch": 3, "at": "q = (1/7, 0, 0)", "equivalent_wavevectors": 2, "frequency_cm-1": 19, "speed_km_per_s": 4.3, "lifetime_ps": 93, "percent_of_heat": 1.6}, {"branch": 2, "at": "q = (1/7, 0, 0)", "equivalent_wavevectors": 2, "frequency_cm-1": 10, "speed_km_per_s": 2.3, "lifetime_ps": 280, "percent_of_heat": 1.4}, {"branch": 3, "at": "q = (1/7, 1/19, −1/7)", "equivalent_wavevectors": 4, "frequency_cm-1": 30, "speed_km_per_s": 3.9, "lifetime_ps": 42, "percent_of_heat": 1.1}, {"branch": 2, "at": "q = (1/7, 1/19, 0)", "equivalent_wavevectors": 4, "frequency_cm-1": 17, "speed_km_per_s": 2.6, "lifetime_ps": 99, "percent_of_heat": 1.1}, {"branch": 2, "at": "q = (0, 1/19, 0)", "equivalent_wavevectors": 2, "frequency_cm-1": 13, "speed_km_per_s": 2.7, "lifetime_ps": 130, "percent_of_heat": 0.9}], "heat_capacity_weighted_anharmonic_linewidth_percent_of_frequency": 1.7, "cubic_forces_at_classical_thermal_displacements_percent_of_harmonic": 22, "four_phonon_percent_of_heat_carrying_phonons_scattering": 11, "tunnelling_percent_of_conductivity": 2}, "structure": {"cell": {"a": 11.45, "b": 3.726, "c": 8.765, "beta": 117.66}, "sites": [["Pt", "2a", 0, 0, 0], ["Ge", "4i", 0.2424, 0, 0.1969], ["Te", "4i", 0.4772, 0, 0.1997], ["S", "4i", 0.1907, 0, 0.6221]], "relaxed_in": "r²SCAN+rVV10", "starting_structure": "a calculated one from the Alexandria database"}, "ground_state": {"method": "r²SCAN+rVV10", "program": "dft", "energy_above_hull_meV_per_atom": 98, "magnetic_order": "none"}, "notes_on_the_results": {"notes": ["The direction of the lowest principal value lies 1° from the normal to a and b.", "The conductivity would be 14% higher without four-phonon scattering, and 5% lower in the relaxation-time approximation.", "Our own correction for the longest sound waves, which phono3py's mesh samples poorly, gives 8% of the conductivity.", "By the fitted force constants, the lowest optical mode at Γ is 57 cm⁻¹, with 57% of its kinetic energy on Te and 38% on Ge; and the lowest mode of the waves that double the cell, at q = (0, 0, 1/2), is 23 cm⁻¹, moving the atoms mostly along a, with 42% of its kinetic energy on Te, 31% on Pt and 23% on Ge. Under 40 cm⁻¹ the fit can be off by tens of cm⁻¹, and can hide a weak instability. A mode can be low because its atoms are heavy, so these shares needn't show which atom is held most loosely.", "A separate calculation of its harmonic spectrum, by frozen waves, found no imaginary mode at its own wavevectors."]}, "run_times": {"this_property": ["Drawing of randomly displaced supercells: 1 s on 4 vCPUs (AMD EPYC).", "r²SCAN+rVV10 single point, 210 runs: from 7 s (21 atoms, 36 k-points) to 1.9 min (35 atoms, 60 k-points) on 16 vCPUs, summing to 93 min.", "phono3py and FourPhonon, phonon Boltzmann transport with three-phonon scattering and randomly sampled four-phonon processes, after a fit of force constants to given forces (7 atoms, 1,862 three-phonon q-points): 8.8 min on 16 vCPUs (AMD EPYC).", "Together these used 27 vCPU-hours."]}}